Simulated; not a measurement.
{"formula": "MgNi3As2", "space_group": "C2/m", "property": "electric field gradients and quadrupole couplings", "method": {"name": "r²SCAN", "program": "our DFT code", "known_error": "In our tests on 74 crystals, 83 quadrupole couplings of various elements lay typically 10% from the measured ones, and within 25% four times in five, though small ones can be far off."}, "notes": ["The gradients are for atoms at rest. Vzz is the tensor's principal value of largest size. A coupling is the size of eQVzz/h, for the isotope's tabulated quadrupole moment Q (Stone, IAEA, INDC(NDS)-0833, 2021). A site's number counts its element's sites in the structure's order."], "caution": "Some of these results are doubtful; see the notes after them.", "structure": {"cell": {"a": 14.656, "b": 3.812, "c": 6.274, "beta": 110.06}, "sites": [["Mg", "4i", 0.1185, 0, 0.1432], ["Ni", "4i", 0.0749, 0, 0.6807], ["Ni", "4i", 0.3101, 0, 0.0973], ["Ni", "4i", 0.3519, 0, 0.516], ["As", "4i", 0.2359, 0, 0.7052], ["As", "4i", 0.4892, 0, 0.2236]], "relaxed_in": "r²SCAN", "starting_structure": "a calculated one from the Alexandria database"}, "values": {"sites": {"Mg": {"Vzz_1e21_V_per_m2": 0.86, "asymmetry": 0.71, "isotope": "25Mg", "quadrupole_coupling_size_MHz": 4.12, "highest_NQR_line_MHz": 1.14}, "Ni1": {"Vzz_1e21_V_per_m2": 3.12, "asymmetry": 0.62, "isotope": "61Ni", "quadrupole_coupling_size_MHz": 12.2, "highest_NQR_line_MHz": 6.49}, "Ni2": {"Vzz_1e21_V_per_m2": 0.7, "asymmetry": 0.2, "isotope": "61Ni", "quadrupole_coupling_size_MHz": 2.73, "highest_NQR_line_MHz": 1.37}, "Ni3": {"Vzz_1e21_V_per_m2": 1.78, "asymmetry": 0.5, "isotope": "61Ni", "quadrupole_coupling_size_MHz": 6.98, "highest_NQR_line_MHz": 3.63}, "As1": {"Vzz_1e21_V_per_m2": -4.76, "asymmetry": 0.76, "Vzz_axis": "towards a neighbouring Ni", "isotope": "75As", "quadrupole_coupling_size_MHz": 35.8, "highest_NQR_line_MHz": 19.5}, "As2": {"Vzz_1e21_V_per_m2": 12.3, "asymmetry": 0.02, "Vzz_axis": "along c", "isotope": "75As", "quadrupole_coupling_size_MHz": 92.1, "highest_NQR_line_MHz": 46.1}}}, "ground_state": {"method": "r²SCAN", "program": "our DFT code", "energy_above_hull_meV_per_atom": 90, "magnetic_order": "none"}, "notes_on_the_results": {"notes": ["By Löwdin's projections, As1's p orbital along the axis of Vzz holds 1.41 electrons, and the two across it 1.34 each on average; As2's p orbital along the axis of Vzz holds 1.22 electrons, and the two across it 1.42 each on average. These counts move charge from anions to cations, so they compare only between sites with like neighbours, and to about 0.03 electron. In our tests an imbalance of under 0.2 electron followed the gradient poorly.", "The gradient at Ni1, Ni2 and Ni3 is less sure than the known error says. In our repeats of gradients over 0.3 × 10²¹ V/m² that passed our other checks, our DFT code's and VASP's sizes differed by over a quarter at 17 of 48 sites of Ni and 12 of 44 of Ir, against 4% of all others.", "At Mg, Ni1, Ni2 and Ni3, a coarser mesh of k-points may change the gradient by up to a quarter, or by 0.04 × 10²¹ V/m² where it is small.", "The remaining notes are on the crystal's structure and ground state.", "Another structure of this formula, one from Alexandria in space group C2/m too but with its atoms arranged differently, lies 78 meV per atom below the crystal."]}, "run_times": {"this_property": ["Our DFT code, r²SCAN single point with electric field gradients, 2 runs (12 atoms): 59 s (1,280 k-points) and 63 s (600 k-points) on 16 vCPUs (Intel Xeon).", "Our DFT code, r²SCAN single point (12 atoms, 600 k-points): 23 s on 16 vCPUs (Intel Xeon).", "Together these used 39 vCPU-minutes."]}}